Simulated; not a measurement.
{"material": "amorphous Sc₀.₉Mg₀.₁O₁.₄₅ on monolayer MoTe₂", "family": "amorphous insulators on monolayer channels", "design": {"channel": "MoTe2", "host": "Sc", "guest": "Mg", "share": 0.1, "nitrogen": 0}, "what": "one periodic stack of amorphous Sc₀.₉Mg₀.₁O₁.₄₅ and monolayer MoTe₂, with two interfaces", "formula": "Mg6Mo12Sc54H8O91Te24", "method": "A stack is periodic, with one perfect trigonal prismatic sheet of 12 formula units between the two faces of a film of the insulator. The film was melted and quenched alone by the learned potential PET-MAD, with every mass set to 25 u, and four hydrogens on each face, which extra anions balance (two H₂O in an oxide). Restraints kept it within 21 Å, the anions apart, and each hydrogen on an anion near its face. That potential, with D3's dispersion, laid the sheet on the film and set the stack's height. Then r²SCAN+rVV10 relaxed its atoms for up to about eight steps at Γ, and r²SCAN at one other k-point lined up the sheet and the film's middle by the potentials at their atoms. The insulator's edges are medians over 6 cells of the glass alone, which PET-MAD quenched and r²SCAN relaxed. They are from PBE0 with 1/ε∞ of exact exchange, in one snapshot of PET-MAD's zero-point and 300 K vibrations. The sheet is cut from the 2H crystal, as r²SCAN+rVV10 relaxes that. Its edges are the free sheet's in HSE06, each moved as spin–orbit coupling moves r²SCAN's. The code is our DFT code, but for the crystal, the spin–orbit shifts and the glass's ε∞, which are VASP's.", "check_against_measurements": {"summary": "This method failed its check, against 20 barriers for holes by photoemission on MoS₂ and WS₂ of one or more layers. A change of insulator was 1.31 eV off (root mean square), where 0.5 was allowed and predicting no change gives 1.28. The values were 1.0 eV off, and the worst, one each of TiO₂ and ZnO, 2.5 eV. Three changes of channel on silica were 0.95 eV off, against 0.57. Six conduction edges by internal photoemission were from 0.4 eV too low to 1.4 eV too high. These figures are from before hydrogen was tethered to the anions in the melt. The channel's gap, which the barrier for electrons subtracts, is unchecked, as are the density, the permittivity and the bonds.", "properties": {}}, "caveats": ["The barriers rest on the dipoles of the film's faces, which the potential and the assumed amount of hydrogen set, and the standard errors leave that out. The potential feels no long-range field, and nothing keeps a film unpolarised. So a stack's barriers are for the film's middle, between faces whose own can differ by 2 eV. An insulator that is grown on a sheet may meet it quite differently, and its screening of the sheet's gap isn't included.", "A stack has a gap if r²SCAN gives it over 0.3 eV at its one k-point. The others are averaged in, and the mean is unsound if they are the majority.", "By our own rule, a cell is partly crystallised if its cations' strongest Bragg peak is over half a perfect crystal's. Glassy ones have 0.15 to 0.4 of it, and some lie between.", "The hybrid's gaps of these glasses can miss those of real films by about 2 eV either way. Silica's is 9.9 eV against a measured 8.9 (Afanas'ev and Stesmans, 2000).", "The quick quench leaves defects in some films, such as molecules of water, or silicon with under four anions."], "this_stack": {"electron_barrier_ev": 2.742, "hole_barrier_ev": 1.849, "r2scan_gap_at_one_k_point_ev": 1.514}, "mean_of_all_stacks": {"electron_barrier_ev": 2.63, "hole_barrier_ev": 1.961, "percent_with_a_gap": 100.0}, "partly_crystallised": false, "strongest_bragg_peak_of_the_cations": 0.242, "closest_pair_across_without_hydrogen": {"atoms": "Te–O", "angstrom": 2.96}, "hydrogens_on_no_anion": 0, "oxygens_with_two_or_more_hydrogens": 0, "quench_ps": 14.7, "structure_from_learned_potential": {"lattice_angstrom": [[12.271, 0.0, 0.0], [-6.135, 10.627, 0.0], [0.0, 0.0, 24.604]], "sites_fractional": [["Mo", 0.1642, 0.6695, 0.0671], ["Te", 0.8302, 0.3351, 0.9948], ["Te", 0.8336, 0.3372, 0.1418], ["Mo", 0.3301, 0.0016, 0.0695], ["Te", 0.996, 0.669, 0.9955], ["Te", 0.9982, 0.668, 0.1414], ["Mo", 0.1636, 0.1685, 0.0683], ["Te", 0.8326, 0.8355, 0.9953], ["Te", 0.8296, 0.8341, 0.1414], ["Mo", 0.3303, 0.5038, 0.0656], ["Te", 0.9962, 0.1669, 0.9956], ["Te", 0.997, 0.1692, 0.1408], ["Mo", 0.498, 0.8375, 0.067], ["Te", 0.1628, 0.5024, 0.9934], ["Te", 0.1637, 0.5027, 0.1391], ["Mo", 0.4987, 0.338, 0.0692], ["Te", 0.1625, 0.9998, 0.9967], ["Te", 0.1642, 0.0032, 0.1421], ["Mo", 0.6658, 0.6676, 0.0671], ["Te", 0.3314, 0.3342, 0.9953], ["Te", 0.3294, 0.3394, 0.1394], ["Mo", 0.8301, 0.001, 0.0685], ["Te", 0.4995, 0.6704, 0.9935], ["Te", 0.4994, 0.6703, 0.1377], ["Mo", 0.6681, 0.1698, 0.07], ["Te", 0.3307, 0.8377, 0.9945], ["Te", 0.3308, 0.8342, 0.141], ["Mo", 0.8298, 0.5015, 0.0684], ["Te", 0.5019, 0.1694, 0.9994], ["Te", 0.4981, 0.1699, 0.1422], ["Mo", 0.9973, 0.8351, 0.0694], ["Te", 0.6638, 0.5001, 0.9942], ["Te", 0.6647, 0.5029, 0.142], ["Mo", 0.9973, 0.336, 0.0674], ["Te", 0.666, 0.0041, 0.9952], ["Te", 0.6637, 0.0005, 0.1417], ["O", 0.6998, 0.3763, 0.3314], ["O", 0.848, 0.9664, 0.8128], ["Sc", 0.6394, 0.351, 0.559], ["O", 0.1102, 0.7361, 0.7677], ["O", 0.3459, 0.4155, 0.4957], ["Sc", 0.3106, 0.2652, 0.8435], ["O", 0.3875, 0.1134, 0.466], ["Sc", 0.7839, 0.7417, 0.5767], ["Sc", 0.4753, 0.1959, 0.7308], ["O", 0.5813, 0.485, 0.7454], ["O", 0.8972, 0.2525, 0.8318], ["O", 0.4744, 0.4309, 0.8475], ["Sc", 0.6287, 0.3782, 0.4335], ["O", 0.6609, 0.2985, 0.7579], ["Sc", 0.2445, 0.727, 0.6297], ["O", 0.915, 0.8593, 0.454], ["Sc", 0.4981, 0.9614, 0.7123], ["Sc", 0.0808, 0.2928, 0.5059], ["Sc", 0.0829, 0.1626, 0.3884], ["O", 0.9988, 0.2188, 0.5871], ["Mg", 0.8273, 0.3534, 0.7972], ["Sc", 0.9724, 0.1731, 0.6716], ["O", 0.0978, 0.9993, 0.3815], ["O", 0.6545, 0.1964, 0.5558], ["Sc", 0.9444, 0.8486, 0.6749], ["O", 0.36, 0.2339, 0.6921], ["Sc", 0.8324, 0.9764, 0.4676], ["O", 0.2709, 0.3553, 0.7793], ["O", 0.3956, 0.4896, 0.6787], ["Mg", 0.0539, 0.4079, 0.6041], ["Sc", 0.3351, 0.419, 0.2913], ["O", 0.3276, 0.1321, 0.899], ["Sc", 0.4538, 0.5242, 0.7842], ["O", 0.6659, 0.0688, 0.3324], ["Sc", 0.2012, 0.8786, 0.7088], ["O", 0.8903, 0.5137, 0.7118], ["O", 0.5405, 0.385, 0.5013], ["Sc", 0.3263, 0.3972, 0.4131], ["Sc", 0.7041, 0.9237, 0.6641], ["O", 0.1474, 0.8586, 0.4815], ["Sc", 0.7446, 0.2488, 0.3579], ["Sc", 0.3504, 0.9341, 0.4713], ["Sc", 0.1017, 0.9956, 0.4704], ["Mg", 0.8926, 0.4036, 0.461], ["O", 0.3075, 0.7468, 0.4474], ["Sc", 0.8267, 0.1051, 0.7817], ["O", 0.0106, 0.0961, 0.4975], ["O", 0.4693, 0.956, 0.535], ["O", 0.9103, 0.6967, 0.3071], ["O", 0.5156, 0.4984, 0.3106], ["O", 0.4575, 0.3242, 0.392], ["O", 0.389, 0.2918, 0.2548], ["O", 0.499, 0.7943, 0.3484], ["O", 0.4586, 0.6984, 0.5126], ["Sc", 0.2383, 0.6288, 0.5109], ["Mg", 0.0444, 0.0813, 0.5779], ["Sc", 0.1068, 0.4754, 0.3864], ["Sc", 0.5205, 0.3235, 0.3159], ["O", 0.1236, 0.3333, 0.4249], ["Sc", 0.9195, 0.6385, 0.7717], ["O", 0.3116, 0.8474, 0.8427], ["O", 0.7652, 0.8041, 0.3403], ["O", 0.3231, 0.7798, 0.71], ["Sc", 0.9097, 0.5746, 0.6305], ["O", 0.1106, 0.3641, 0.6768], ["Sc", 0.3469, 0.4766, 0.5894], ["O", 0.2858, 0.5083, 0.3542], ["Sc", 0.0257, 0.4568, 0.7098], ["O", 0.0168, 0.1742, 0.7589], ["O", 0.4563, 0.138, 0.3339], ["Sc", 0.7439, 0.3007, 0.6794], ["Sc", 0.8176, 0.1865, 0.5684], ["O", 0.8066, 0.4985, 0.8227], ["Sc", 0.2471, 0.6915, 0.7852], ["O", 0.2247, 0.2698, 0.3392], ["Sc", 0.7109, 0.9341, 0.3572], ["Sc", 0.018, 0.0085, 0.7761], ["O", 0.4459, 0.2017, 0.5798], ["Sc", 0.0847, 0.3288, 0.8089], ["O", 0.6099, 0.6869, 0.8218], ["Sc", 0.9335, 0.8284, 0.3708], ["O", 0.4916, 0.5888, 0.421], ["O", 0.176, 0.0688, 0.8189], ["O", 0.6699, 0.8588, 0.4309], ["Sc", 0.1499, 0.7402, 0.41], ["O", 0.6882, 0.246, 0.4323], ["O", 0.5401, 0.5517, 0.5875], ["Sc", 0.3297, 0.6786, 0.3145], ["O", 0.6843, 0.4219, 0.6348], ["Sc", 0.2486, 0.313, 0.6977], ["Sc", 0.2772, 0.1331, 0.6247], ["O", 0.6972, 0.84, 0.5928], ["Sc", 0.4852, 0.065, 0.5982], ["O", 0.2874, 0.2923, 0.5877], ["Sc", 0.6049, 0.5373, 0.664], ["O", 0.6108, 0.73, 0.7025], ["Sc", 0.0995, 0.8373, 0.566], ["O", 0.9174, 0.4031, 0.3757], ["O", 0.2898, 0.9261, 0.3883], ["Sc", 0.3115, 0.0291, 0.8281], ["O", 0.2291, 0.1885, 0.4441], ["O", 0.7943, 0.6697, 0.6502], ["O", 0.5127, 0.9641, 0.4281], ["O", 0.1802, 0.0437, 0.5512], ["O", 0.7806, 0.4597, 0.4917], ["O", 0.9549, 0.896, 0.5944], ["O", 0.1619, 0.2925, 0.875], ["O", 0.8845, 0.0599, 0.3917], ["Mg", 0.857, 0.5437, 0.3523], ["O", 0.0629, 0.7674, 0.6494], ["O", 0.7225, 0.0226, 0.5191], ["O", 0.3472, 0.6469, 0.6165], ["O", 0.4413, 0.2175, 0.8088], ["O", 0.3714, 0.0077, 0.7513], ["O", 0.3028, 0.9632, 0.6351], ["O", 0.1046, 0.4996, 0.7845], ["O", 0.8758, 0.3707, 0.6177], ["O", 0.7201, 0.559, 0.4025], ["O", 0.9216, 0.2913, 0.5037], ["O", 0.9667, 0.6882, 0.4049], ["O", 0.7168, 0.6714, 0.5044], ["Mg", 0.6214, 0.0942, 0.4825], ["O", 0.7904, 0.1056, 0.644], ["Sc", 0.483, 0.7704, 0.4313], ["O", 0.872, 0.2824, 0.7282], ["O", 0.0861, 0.5506, 0.4559], ["O", 0.8777, 0.7753, 0.76], ["O", 0.1823, 0.4606, 0.5489], ["Sc", 0.6154, 0.4082, 0.8087], ["Sc", 0.3217, 0.1148, 0.3913], ["Sc", 0.4689, 0.979, 0.3487], ["Sc", 0.7348, 0.8122, 0.7688], ["Sc", 0.3544, 0.2459, 0.5142], ["O", 0.8671, 0.9582, 0.7023], ["Sc", 0.6239, 0.6299, 0.365], ["Sc", 0.8553, 0.6494, 0.4746], ["O", 0.0862, 0.5668, 0.6424], ["O", 0.2053, 0.7443, 0.5547], ["O", 0.3261, 0.5653, 0.2511], ["O", 0.5271, 0.9025, 0.6391], ["Sc", 0.5317, 0.566, 0.5011], ["O", 0.3657, 0.8548, 0.284], ["O", 0.3734, 0.6332, 0.7703], ["O", 0.1013, 0.9571, 0.7186], ["O", 0.9251, 0.677, 0.5549], ["Sc", 0.427, 0.6703, 0.6907], ["O", 0.1651, 0.6421, 0.3471], ["O", 0.1155, 0.1401, 0.6556], ["O", 0.5646, 0.1354, 0.6754], ["Sc", 0.5602, 0.8582, 0.5576], ["O", 0.6511, 0.971, 0.7455], ["H", 0.3754, 0.6034, 0.2188], ["H", 0.3261, 0.2054, 0.2486], ["H", 0.8753, 0.7021, 0.273], ["H", 0.2961, 0.864, 0.2719], ["H", 0.4104, 0.1719, 0.9151], ["H", 0.1075, 0.2469, 0.9051], ["H", 0.6178, 0.6825, 0.8604], ["H", 0.3449, 0.8393, 0.877]]}, "structure_after_r2scan": {"lattice_angstrom": [[12.271, 0.0, 0.0], [-6.135, 10.627, 0.0], [0.0, 0.0, 24.604]], "sites_fractional": [["Mo", 0.1824, 0.7233, 0.0678], ["Te", 0.8336, 0.3894, 0.9923], ["Te", 0.8363, 0.3905, 0.1457], ["Mo", 0.3185, 0.0417, 0.069], ["Te", 0.999, 0.7228, 0.0023], ["Te", 0.001, 0.7218, 0.1359], ["Mo", 0.1818, 0.2222, 0.0689], ["Te", 0.8344, 0.8888, 0.993], ["Te", 0.8325, 0.8882, 0.1462], ["Mo", 0.3184, 0.542, 0.0675], ["Te", 0.9989, 0.2212, 0.0029], ["Te", 0.9999, 0.2231, 0.1355], ["Mo", 0.501, 0.9066, 0.0687], ["Te", 0.1669, 0.5566, 0.9912], ["Te", 0.1671, 0.5572, 0.1439], ["Mo", 0.5021, 0.4057, 0.0699], ["Te", 0.1637, 0.0539, 0.9934], ["Te", 0.1674, 0.0566, 0.1456], ["Mo", 0.6832, 0.7222, 0.0691], ["Te", 0.3358, 0.3887, 0.9928], ["Te", 0.3323, 0.3906, 0.1437], ["Mo", 0.8167, 0.0386, 0.0694], ["Te", 0.5021, 0.7244, 0.0014], ["Te", 0.5008, 0.7239, 0.1338], ["Mo", 0.6863, 0.2229, 0.0699], ["Te", 0.3345, 0.892, 0.9925], ["Te", 0.3328, 0.8893, 0.1446], ["Mo", 0.8179, 0.5399, 0.0693], ["Te", 0.5054, 0.225, 0.0054], ["Te", 0.5028, 0.2227, 0.1365], ["Mo", 0.9989, 0.9036, 0.0703], ["Te", 0.6671, 0.5555, 0.9928], ["Te", 0.6677, 0.556, 0.1461], ["Mo", 0.0006, 0.4057, 0.0681], ["Te", 0.6683, 0.0566, 0.9926], ["Te", 0.6667, 0.0548, 0.1462], ["O", 0.6927, 0.361, 0.3372], ["O", 0.8522, 0.9605, 0.8121], ["Sc", 0.6364, 0.3331, 0.5581], ["O", 0.1113, 0.7342, 0.7717], ["O", 0.3399, 0.3946, 0.4931], ["Sc", 0.3119, 0.255, 0.8427], ["O", 0.3839, 0.094, 0.4675], ["Sc", 0.7647, 0.7252, 0.5781], ["Sc", 0.4776, 0.1889, 0.7292], ["O", 0.5771, 0.4699, 0.7444], ["O", 0.9026, 0.2493, 0.8311], ["O", 0.477, 0.42, 0.8473], ["Sc", 0.6299, 0.3645, 0.4323], ["O", 0.6645, 0.2866, 0.7548], ["Sc", 0.2403, 0.7217, 0.6299], ["O", 0.9154, 0.8439, 0.4535], ["Sc", 0.4923, 0.949, 0.7171], ["Sc", 0.0945, 0.2838, 0.5064], ["Sc", 0.0833, 0.1476, 0.3876], ["O", 0.996, 0.1991, 0.5872], ["Mg", 0.8339, 0.3503, 0.7931], ["Sc", 0.9732, 0.1649, 0.6706], ["O", 0.0979, 0.9829, 0.381], ["O", 0.6528, 0.1795, 0.5575], ["Sc", 0.9377, 0.8345, 0.6742], ["O", 0.3645, 0.2288, 0.6893], ["Sc", 0.8349, 0.965, 0.4658], ["O", 0.2744, 0.3458, 0.7788], ["O", 0.3943, 0.4819, 0.6768], ["Mg", 0.0462, 0.3963, 0.5973], ["Sc", 0.3332, 0.4066, 0.2887], ["O", 0.3361, 0.1251, 0.8993], ["Sc", 0.4555, 0.5141, 0.7848], ["O", 0.6645, 0.0546, 0.3338], ["Sc", 0.1965, 0.868, 0.71], ["O", 0.8994, 0.5125, 0.7134], ["O", 0.5384, 0.3701, 0.5005], ["Sc", 0.3263, 0.3818, 0.4101], ["Sc", 0.7006, 0.9207, 0.6642], ["O", 0.1441, 0.8419, 0.4809], ["Sc", 0.7423, 0.2336, 0.3596], ["Sc", 0.3483, 0.9152, 0.4734], ["Sc", 0.1004, 0.98, 0.4696], ["Mg", 0.8961, 0.3941, 0.4624], ["O", 0.3069, 0.7326, 0.4469], ["Sc", 0.8305, 0.1001, 0.7822], ["O", 0.015, 0.0858, 0.4953], ["O", 0.4719, 0.9311, 0.5371], ["O", 0.904, 0.6796, 0.3066], ["O", 0.51, 0.4802, 0.3121], ["O", 0.4544, 0.3066, 0.3931], ["O", 0.3858, 0.2781, 0.253], ["O", 0.4989, 0.7807, 0.3501], ["O", 0.4425, 0.6656, 0.5116], ["Sc", 0.2335, 0.6136, 0.5095], ["Mg", 0.0378, 0.062, 0.5773], ["Sc", 0.1046, 0.4606, 0.3851], ["Sc", 0.514, 0.3056, 0.3167], ["O", 0.1221, 0.3184, 0.4247], ["Sc", 0.9211, 0.6323, 0.7731], ["O", 0.3231, 0.8422, 0.8407], ["O", 0.763, 0.7888, 0.3389], ["O", 0.3142, 0.7641, 0.7114], ["Sc", 0.9014, 0.5583, 0.6316], ["O", 0.1124, 0.3545, 0.674], ["Sc", 0.3483, 0.4664, 0.5894], ["O", 0.2821, 0.4921, 0.3519], ["Sc", 0.0266, 0.4473, 0.7056], ["O", 0.0219, 0.1679, 0.7585], ["O", 0.454, 0.1218, 0.334], ["Sc", 0.7423, 0.2627, 0.6766], ["Sc", 0.8212, 0.1757, 0.5647], ["O", 0.806, 0.4886, 0.8221], ["Sc", 0.2439, 0.6802, 0.7862], ["O", 0.2249, 0.2566, 0.338], ["Sc", 0.7103, 0.9191, 0.3565], ["Sc", 0.0212, 0.002, 0.7755], ["O", 0.4432, 0.1838, 0.5786], ["Sc", 0.0881, 0.3228, 0.8082], ["O", 0.6119, 0.6758, 0.8219], ["Sc", 0.9309, 0.814, 0.3706], ["O", 0.4881, 0.5725, 0.42], ["O", 0.181, 0.0609, 0.818], ["O", 0.6708, 0.8451, 0.4304], ["Sc", 0.1479, 0.7258, 0.4095], ["O", 0.6887, 0.2311, 0.4343], ["O", 0.5441, 0.5438, 0.5865], ["Sc", 0.3305, 0.6653, 0.3153], ["O", 0.6796, 0.4044, 0.6338], ["Sc", 0.2482, 0.3022, 0.6969], ["Sc", 0.2754, 0.1203, 0.6238], ["O", 0.6815, 0.8303, 0.5923], ["Sc", 0.4829, 0.0468, 0.5987], ["O", 0.2897, 0.2815, 0.586], ["Sc", 0.6013, 0.5101, 0.6623], ["O", 0.6082, 0.7341, 0.7054], ["Sc", 0.092, 0.8203, 0.5651], ["O", 0.9153, 0.3871, 0.3761], ["O", 0.2904, 0.9105, 0.3892], ["Sc", 0.3163, 0.0208, 0.8283], ["O", 0.2286, 0.1718, 0.4427], ["O", 0.7849, 0.6533, 0.6508], ["O", 0.5102, 0.9483, 0.4294], ["O", 0.1728, 0.0242, 0.5523], ["O", 0.7783, 0.4462, 0.4912], ["O", 0.9398, 0.8788, 0.5943], ["O", 0.1635, 0.2821, 0.8747], ["O", 0.8869, 0.043, 0.3889], ["Mg", 0.8534, 0.5304, 0.3532], ["O", 0.0587, 0.7552, 0.6495], ["O", 0.7525, 0.0413, 0.5094], ["O", 0.3601, 0.6534, 0.6144], ["O", 0.4455, 0.2084, 0.8081], ["O", 0.3665, 0.9996, 0.7507], ["O", 0.2991, 0.9456, 0.6351], ["O", 0.1027, 0.4903, 0.7816], ["O", 0.8759, 0.3643, 0.6205], ["O", 0.7175, 0.5483, 0.4037], ["O", 0.9481, 0.313, 0.5141], ["O", 0.9643, 0.6736, 0.4047], ["O", 0.7124, 0.6611, 0.504], ["Mg", 0.6213, 0.0759, 0.4828], ["O", 0.7839, 0.1072, 0.645], ["Sc", 0.4847, 0.7583, 0.4333], ["O", 0.878, 0.2713, 0.7273], ["O", 0.0862, 0.5402, 0.454], ["O", 0.8748, 0.766, 0.7583], ["O", 0.1909, 0.4515, 0.5504], ["Sc", 0.6163, 0.3946, 0.8074], ["Sc", 0.3194, 0.0954, 0.3917], ["Sc", 0.4677, 0.9629, 0.3495], ["Sc", 0.7351, 0.8059, 0.7691], ["Sc", 0.3536, 0.2302, 0.5126], ["O", 0.8652, 0.9531, 0.7001], ["Sc", 0.6215, 0.6166, 0.3644], ["Sc", 0.852, 0.6382, 0.4752], ["O", 0.0877, 0.5573, 0.6384], ["O", 0.2092, 0.7367, 0.5535], ["O", 0.3388, 0.563, 0.2501], ["O", 0.5186, 0.8881, 0.6454], ["Sc", 0.5279, 0.5449, 0.4986], ["O", 0.3654, 0.84, 0.2843], ["O", 0.3721, 0.6222, 0.772], ["O", 0.0963, 0.9465, 0.7167], ["O", 0.9198, 0.6612, 0.5553], ["Sc", 0.4254, 0.6623, 0.6931], ["O", 0.1639, 0.6274, 0.3465], ["O", 0.1178, 0.1313, 0.6554], ["O", 0.5557, 0.1161, 0.6755], ["Sc", 0.5125, 0.8006, 0.5702], ["O", 0.6548, 0.9738, 0.7468], ["H", 0.395, 0.6103, 0.2206], ["H", 0.3209, 0.1915, 0.2488], ["H", 0.8618, 0.6845, 0.2746], ["H", 0.294, 0.8477, 0.2736], ["H", 0.4216, 0.1718, 0.9126], ["H", 0.1074, 0.2395, 0.9047], ["H", 0.6261, 0.6601, 0.8587], ["H", 0.3656, 0.8385, 0.8731]]}, "definitions": "The barrier for holes is the channel's valence edge less the insulator's, and that for electrons is the insulator's conduction edge less the channel's. By our own rule, the glass's valence edge passes over one filled level for every 20 anions, which in oxides usually puts it 0.2 to 0.7 eV under the highest, and with nitrogen can put it further. Its conduction edge passes over up to as many empty levels that are spread over fewer than ten atoms.", "run_times": ["r²SCAN and HSE06 on the channel in our DFT code, 2 runs (3 to 12 atoms): 17 to 235 s each on 16 vCPUs (AMD EPYC, Intel Xeon).", "melt, quench and vibrations of the glass with PET-MAD, 6 runs (108 atoms): 917 to 2,908 s each on 4 vCPUs (AMD EPYC, Intel Xeon).", "r²SCAN relaxation of the glass in our DFT code, 6 runs (108 atoms): 104 to 347 s each on 16 vCPUs (AMD EPYC, Intel Xeon).", "levels of the glass in our DFT code, once with HSE06 and twice with dielectric-dependent PBE0, 6 runs (108 atoms): 238 to 462 s each on 16 vCPUs (AMD EPYC).", "melt and quench of the film with PET-MAD, 16 runs (159 atoms): 1,037 to 3,453 s each on 4 vCPUs (AMD EPYC, Intel Xeon).", "relaxation of the sheet on the film with PET-MAD and D3, 16 runs (195 atoms): 449 to 844 s each on 4 vCPUs (AMD EPYC).", "r²SCAN+rVV10 relaxation of the stack in our DFT code, 15 runs (195 atoms): 122 to 194 s each on 16 vCPUs (AMD EPYC).", "r²SCAN+rVV10 relaxation of the stack in our DFT code, with no result as it stopped with an error, 2 runs: 103 to 145 s each on 16 vCPUs (AMD EPYC)."]}